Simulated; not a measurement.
{"formula": "C12H7FO3", "space_group": "P-1", "property": "spin–orbit splittings at the band edges", "method": {"name": "r²SCAN with spin–orbit coupling", "program": "dft", "known_error": "In our tests on 11 semiconductors with no atom heavier than tellurium, r²SCAN's split-off energies were typically 5% under the measured ones (in Carrier and Wei, arXiv:cond-mat/0403409), while its gaps are usually too narrow, and its spin splittings have had only one test against measurement (Sakano et al., arXiv:1205.3005)."}, "notes": ["The bands, and so the gap, were made self-consistent with spin–orbit coupling, with no atom moved.", "The crystal has an inversion, which with time reversal keeps every level twofold, so no band's spins are split.", "Coordinates of k are in the reciprocal axes of the conventional cell.", "The remaining notes are on the crystal's structure and ground state.", "In a crystal of molecules, the gap in r²SCAN+rVV10 was typically 35 to 45% narrower than by G₀W₀ in our tests."], "values": {"r²SCAN_gap_without_the_coupling_eV": 2.79, "r²SCAN_gap_with_the_coupling_eV": 2.79, "valence_top_at": "zone-boundary point k = (0, 0, 0.5)", "conduction_bottom_at": "zone-boundary point k = (0.5, −0.5, 0)", "valence_spin_splitting_meV": 0, "valence_spin_splitting_coefficient_α_eV_Å": 0, "conduction_spin_splitting_meV": 0, "conduction_spin_splitting_coefficient_α_eV_Å": 0}, "structure": {"cell": {"a": 3.667, "b": 6.195, "c": 18.867, "alpha": 91.73, "beta": 92.65, "gamma": 91.23}, "sites": [["C", "2i", -0.0165, 0.4044, 0.4065], ["C", "2i", 0.0554, 0.2753, 0.8233], ["C", "2i", 0.0879, 0.5655, 0.6647], ["C", "2i", 0.1045, 0.4206, 0.769], ["C", "2i", 0.1349, 0.7915, 0.5674], ["C", "2i", 0.1617, 0.219, 0.9541], ["C", "2i", 0.1875, 0.3437, 0.889], ["C", "2i", 0.2681, 0.7188, 0.711], ["C", "2i", 0.2779, 0.6208, 0.7791], ["C", "2i", 0.3127, 0.9439, 0.6132], ["C", "2i", 0.3845, 0.9153, 0.6847], ["C", "2i", 0.423, 0.6874, 0.8474], ["H", "2i", 0.017, 0.0668, 0.9414], ["H", "2i", 0.0206, 0.3105, 0.9945], ["H", "2i", 0.08, 0.8811, 0.1838], ["H", "2i", 0.0896, 0.8279, 0.512], ["H", "2i", 0.1299, 0.5253, 0.4399], ["H", "2i", 0.4327, 0.1869, 0.9771], ["H", "2i", 0.5254, 0.0397, 0.7175], ["O", "2i", 0.0115, 0.6166, 0.2994], ["O", "2i", 0.3585, 0.5385, 0.9006], ["O", "2i", 0.4058, 0.1489, 0.1343], ["F", "2i", 0.423, 0.132, 0.5852]], "relaxed_in": "r²SCAN+rVV10", "starting_structure": "a measured one from the Crystallography Open Database"}, "ground_state": {"method": "r²SCAN+rVV10", "program": "dft", "energy_above_hull_meV_per_atom": 268, "magnetic_order": "none"}, "notes_on_the_results": {"notes": ["Without the coupling, neither edge is a threefold level that lies clear of the other bands, so no split-off energy is given.", "The remaining notes are on the crystal's structure and ground state.", "Its volume ends 5% smaller than in the measured structure from which it began. The calculation leaves out thermal and zero-point expansion."]}, "run_times": {"this_property": ["r²SCAN single point, 2 runs (46 atoms): 10 s (24 k-points) and 31 s (96 k-points) on 16 vCPUs (Intel Xeon).", "r²SCAN single point with band energies, 2 runs (46 atoms, 24 k-points): 14 s (bands at 38 k-points) and 41 s (bands at 113 k-points) on 16 vCPUs (Intel Xeon).", "r²SCAN+SOC single point with band energies (46 atoms, 24 k-points, with a search for the band edges over many further k-points): 35 s on 16 vCPUs (Intel Xeon).", "Together these used 35 vCPU-minutes."]}}